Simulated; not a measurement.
{"formula": "Cr4Ru", "space_group": "I4/m", "property": "relaxed structure and formation energy", "method": {"name": "r²SCAN", "program": "dft", "known_error": "On magnetic metals in our tests, it missed measured formation enthalpies by 0.08 eV per atom and volumes by 2% on average. Its competing phases and elements may have used any of our builds. Put on one zero, their energies agreed within 0.13 meV per atom in nine of ten, but about one magnetic run in fifty ended in another state."}, "notes": ["A learned potential took the relaxation's first steps, and DFT finished it. No distortion of lower symmetry was looked for, except any that an order of spins or orbitals brings, so the crystal may be unstable against one.", "The hull is built from a list of measured and predicted phases of these elements, in the same method. Most of those were relaxed by a learned potential and then loosely by DFT, which in a few left the potential's cell as it was.", "In our tests the cohesive energies of 22 transition metals missed by 0.4 eV per atom on average, and a compound carries its elements' errors in proportion.", "The states at the Fermi level are averaged over about 0.1 eV.", "The formation energy is relative to antiferromagnetic bcc Cr and hcp Ru.", "Our list of phases has no other structure of this formula, so none was compared.", "r²SCAN puts the magnetic metals Cr, Fe and Co too low in energy beside many of their compounds, so one that has been made can seem unstable, most of all where that element is among its competing phases. In our tests, the formation energies of CoSb, Co₂P, Zr₂Co, HfCo₂, FeGe, FeSi and Cr₃Si lay about 0.1 to 0.2 eV per atom above measured ones, but those of Pt's alloys with Cr or Fe (CrPt₃, FePt, FePt₃ and Fe₃Pt) lay about as far below.", "r²SCAN can give a metal moments that are too large, or that the real one lacks, and can choose the wrong order."], "structure": {"cell": {"a": 6.645, "c": 2.944}, "sites": [["Cr", "8h", 0.1957, 0.3941, 0], ["Ru", "2a", 0, 0, 0]], "relaxed_in": "r²SCAN", "before_relaxation": {"source": "a calculated one from the Alexandria database", "space_group": "I4/m", "cell": {"a": 6.488, "c": 2.875}, "sites": [["Cr", "8h", 0.1889, 0.3905, 0], ["Ru", "2a", 0, 0, 0]]}}, "values": {"formation_energy_eV_per_atom": 0.081, "energy_above_hull_meV_per_atom": 81, "cohesive_energy_eV_per_atom": 3.97, "band_gap_eV": 0.0, "states_at_fermi_level_per_eV_per_atom": 0.54, "unenhanced_sommerfeld_coefficient_mJ_per_K2_per_mol_of_atoms": 1.28, "density_g_per_cm3": 7.89, "volume_Å3_per_atom": 13.0, "magnetic_order": "antiferromagnetic", "kind_of_order_is_decided_in_this_method": true, "net_moment_μB_per_formula_unit": 0.0, "dimensions_of_bonding": 3, "is_polar": false, "nearest_neighbours_Å": {"Cr–Cr": 2.52, "Cr–Ru": 2.6}, "neighbours": {"Cr": "11 Cr (6 at 2.52 to 2.56 and 5 at 2.94 to 3.03 Å) and 3 Ru (2 at 2.60 and 1 at 2.92 Å)", "Ru": "12 Cr (8 at 2.60 and 4 at 2.92 Å) and 2 Ru at 2.94 Å"}, "lowest_mixture_of_other_formulas": [{"formula": "Cr", "share_of_atoms": 0.8}, {"formula": "Ru", "share_of_atoms": 0.2}], "energy_above_that_mixture_meV_per_atom": 81}, "run_times": {"relaxation_and_ground_state": ["The learned potential PET-OMat, first guess at the structure, which DFT may not use (5 atoms): 7 s on 4 vCPUs (Intel Xeon).", "r²SCAN single point, 20 runs: from 5 s (5 atoms, 160 k-points, spin-polarised) to 80 s (5 atoms, 1,029 k-points, spin-polarised, light settings) on 4 vCPUs, summing to 7.4 min.", "r²SCAN single point, 8 runs (10 atoms, spin-polarised): from 8 s (540 k-points, light settings) to 32 s (324 k-points, light settings) on 16 vCPUs (AMD EPYC), summing to 2.2 min.", "r²SCAN relaxation, 2 runs (5 atoms, 648 k-points): 12 s (6 steps) and 18 s (8 steps) on 4 vCPUs (Intel Xeon).", "r²SCAN relaxation, 5 runs: from 6 s (5 atoms, 648 k-points, 5 steps) to 46 s (5 atoms, 648 k-points, spin-polarised, 15 steps) on 16 vCPUs (AMD EPYC), summing to 2.1 min.", "r²SCAN single point with band energies (10 atoms, 704 k-points, bands at 228 k-points, spin-polarised): 22 s on 16 vCPUs (AMD EPYC).", "Together these used 1.8 vCPU-hours."]}}